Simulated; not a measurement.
{"formula": "Ba2BiInO6", "space_group": "Fm-3m", "property": "orbital make-up of the electronic states", "method": {"name": "r²SCAN, with Löwdin's projections of the states", "program": "our DFT code", "known_error": "In our tests on 61 crystals, our DFT code and VASP agreed within 0.05 eV on a centre and 1 point on a share nine times in ten, but another choice of orbitals often changes a share by 10 to 60% of itself, and typically moves a centre by 0.1 eV, or by 0.3 for an early metal's d and 0.7 for a metal's p."}, "notes": ["Our DFT code projects the states on free atoms' orbitals, made orthogonal by Löwdin's method, and our own script averages over energy, so counts and shares are approximate.", "A shell's centre is the mean energy of the middle 80% of its filled states, over all its element's atoms, and its marks are the means around their 10% and 90% points. Its count includes its share of the bonds, so a formally empty shell has one too.", "What a shell has below the lowest energy that is counted, as in the 2s bands of N, O and F, is left out, so its count can be short.", "Energies are from the valence-band top, and states are counted down to −12 eV, or −17 for Ba 5p, Bi 6s and In 5s. A shell may have gaps between its marks, so its centre is a mean and needn't be a level. Weight in a distant band can pull a mark far out, and the centre too.", "The shares of the highest filled and the lowest empty state are means over any states that are degenerate with them. Those within 0.3 eV can differ, since a flatter band nearby can outweigh that state.", "The rest of the states lies in shells that aren't named, such as most elements' outer s, or in no orbital, as between the atoms. Most metals' empty p shells aren't projected on, so their neighbours' counts and shares take in part of that weight.", "The empty d shell of Ba is projected on for the shares, and not for the counts.", "The d shell of Ba is wide enough to take in part of the neighbours' states, so its weight in the filled states can be too high.", "These states are calculated without spin–orbit coupling, which would split Ba 5p, Bi 6p and In 5p.", "The remaining notes are on the crystal's structure and ground state.", "The ground state's two gaps alone don't show whether spin–orbit coupling has inverted the bands.", "The gap of an oxide of Zn, Cd, In or tetravalent Sn in r²SCAN is often half the real one."], "caution": "Some of these results are doubtful; see the notes after them.", "structure": {"cell": {"a": 8.463}, "sites": [["Ba", "8c", 0.25, 0.25, 0.25], ["Bi", "4a", 0, 0, 0], ["In", "4b", 0.5, 0.5, 0.5], ["O", "24e", 0.247, 0, 0]], "relaxed_in": "r²SCAN", "starting_structure": "a calculated one from the Materials Cloud three-dimensional crystals database, as copied in the data set Massive Atomic Diversity"}, "values": {"filled_shells": {"Ba 5p": {"electrons_per_atom": 5.9, "centre_eV": -10.48, "lower_mark_eV": -10.7, "upper_mark_eV": -10.0}, "Bi 6s": {"electrons_per_atom": 0.9, "centre_eV": -8.5, "lower_mark_eV": -10.0, "upper_mark_eV": -7.1}, "Bi 6p": {"electrons_per_atom": 1.1, "centre_eV": -3.82, "lower_mark_eV": -5.5, "upper_mark_eV": -1.8}, "In 5s": {"electrons_per_atom": 0.5, "centre_eV": -5.48, "lower_mark_eV": -12.6, "upper_mark_eV": -2.5}, "In 5p": {"electrons_per_atom": 0.7, "centre_eV": -3.2, "lower_mark_eV": -8.0, "upper_mark_eV": -1.3}, "O 2p": {"electrons_per_atom": 5.1, "centre_eV": -1.46, "lower_mark_eV": -4.3, "upper_mark_eV": -0.4}}, "shares_within_0.3_eV_of_the_valence_band_top_percent": {"O 2p": 96, "Ba 5d": 1, "the rest": 2}, "shares_within_0.3_eV_of_the_conduction_band_bottom_percent": {"O 2p": 29, "Bi 6s": 26, "In 5s": 25, "the rest": 20}, "shares_of_the_highest_filled_state_percent": {"O 2p": 99, "the rest": 1}, "shares_of_the_lowest_empty_state_percent": {"Bi 6s": 30, "In 5s": 30, "O 2p": 16, "the rest": 25}}, "ground_state": {"method": "r²SCAN", "program": "our DFT code", "energy_above_hull_meV_per_atom": 0, "magnetic_order": "none"}, "notes_on_the_results": {"notes": ["The highest energy at which Ba 5p holds most of the states is −10.31 eV, and the next band begins 0.75 eV above that.", "At the conduction-band bottom the band is so light that few k-points lie near it, so the shares within 0.3 eV of it may be off by 10 points."]}, "run_times": {"this_property": ["Our DFT code, r²SCAN single point with density of states, 2 runs (10 atoms, 7×7×7 k-mesh, 12×12×12 k-mesh for the density of states): 5 s each on 16 vCPUs (AMD EPYC).", "Of these, the runs added for the analysis of the shells used 80 vCPU-seconds.", "Of these, the runs added for the analysis of the band edges used 80 vCPU-seconds."]}}